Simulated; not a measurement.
{"material": "La(001) on WSi-ended W₅Si₃(110) (W₅Si₃ structure)", "family": "metal films on ceramics with which they would react", "design": {"metal": "La(001)", "substrate": "W5Si3(110):WSi"}, "interface": "La(001) on WSi-ended W₅Si₃(110) (W₅Si₃ structure)", "metal_structure": "fcc", "model": "A clean film on a clean face, at 0 K. It is strained to a common cell with at least six of its atoms to a layer, and never to a smaller one or a multiple of that, even where the two lattices match, so it usually meets the face at many different sites. The work of adhesion is the work to part them, or twice the metal's surface energy if that is less. The contact angle follows from it by the Young–Dupré equation.", "method": "r²SCAN+rVV10 with PAW at 450 eV, in the DFT code. The learned potential PET-MAD searched for the face's reconstruction and the film's placing, and DFT relaxed the lowest that it found, with the ceramic's lower half held and the film's outer layers rigid. There is no dipole correction. Each material's crystal and surface energy, and an insulator's band edges, were calculated once beforehand, and aren't among this design's timed runs.", "check_against_measurements": {"summary": "This method failed its check. On 45 pairs that would react, changes in the work of adhesion were 1.3 J/m² from those of liquid drops, mostly read at second hand, where 0.45 was allowed and predicting none gives 0.94. Under half of the large changes had the right sign. The drops' works were divided by 0.78, for temperature. A real drop lies on the products of its reaction, while this film lies on the unreacted crystal. The angle was not scored, and the height and any barrier are unchecked.", "properties": {}}, "warnings": ["This face's ending names its highest atoms, or an ionic crystal's highest cation, which needn't make up its whole outer plane."], "caution": "Some of these results are doubtful; see the notes after them.", "work_of_adhesion_J_per_m2": 1.68, "work_to_part_J_per_m2": 3.07, "work_to_part_before_sides_relax_J_per_m2": 3.48, "work_to_part_by_PET_MAD_J_per_m2": 2.52, "given_back_as_sides_relax_J_per_m2": {"film": 0.28, "ceramic": 0.13}, "contact_angle_degrees": 0, "metal_surface_energy_J_per_m2": 0.84, "ceramic_surface_energy_mean_of_both_faces_J_per_m2": 2.75, "first_layer_above_highest_ceramic_atom_angstrom": 2.16, "first_layer_to_nearest_ceramic_atom": {"La–W": {"least_angstrom": 2.91, "mean_angstrom": 3.05, "film_atoms": 10, "film_atoms_near_the_least": 10, "near_means_within_angstrom": 0.35}, "La–Si": {"least_angstrom": 2.91, "mean_angstrom": 3.2, "film_atoms": 10, "film_atoms_near_the_least": 7, "near_means_within_angstrom": 0.35}}, "in_the_top_angstrom_of_a_cell_of_the_bare_face": "1 Si and 2 W", "area_angstrom2": 133.9, "film_principal_strains": [0.0081, -0.0291], "angle_as_laid_between_film_shortest_in_plane_bond_and_face_shortest_repeat_degrees": 21.5, "k_mesh": [4, 2, 1], "crystals": ["W₅Si₃ is indexed in I4/mcm, with a = 9.601 Å, c = 4.930 Å, as DFT relaxed it. It started from the Materials Project's entry mp-31219, which PET-MAD relaxed first."], "structure_relaxed_by_PET_MAD": {"cell_angstrom": [[5.54, 4.634, 0.0], [-12.271, 13.903, 0.0], [0.0, 0.0, 34.226]], "elements": ["W", "W", "W", "W", "W", "W", "W", "W", "Si", "Si", "Si", "Si", "W", "W", "W", "W", "W", "W", "W", "W", "Si", "Si", "Si", "Si", "Si", "Si", "Si", "Si", "W", "W", "W", "W", "W", "W", "W", "W", "W", "W", "W", "W", "W", "W", "W", "W", "Si", "Si", "Si", "Si", "W", "W", "W", "W", "W", "W", "W", "W", "Si", "Si", "Si", "Si", "Si", "Si", "Si", "Si", "W", "W", "W", "W", "W", "W", "W", "W", "Si", "Si", "Si", "Si", "W", "W", "W", "W", "W", "W", "W", "W", "Si", "Si", "Si", "Si", "Si", "Si", "Si", "Si", "W", "W", "W", "W", "W", "W", "W", "W", "W", "W", "W", "W", "W", "W", "W", "W", "Si", "Si", "Si", "Si", "W", "W", "W", "W", "W", "W", "W", "W", "Si", "Si", "Si", "Si", "Si", "Si", "Si", "Si", "La", "La", "La", "La", "La", "La", "La", "La", "La", "La", "La", "La", "La", "La", "La", "La", "La", "La", "La", "La", "La", "La", "La", "La", "La", "La", "La", "La", "La", "La", "La", "La", "La", "La", "La", "La", "La", "La", "La", "La"], "positions_angstrom": [[-8.695, 9.931, 17.988], [-1.452, 9.991, 17.97], [0.193, 5.264, 17.985], [-10.368, 14.603, 17.974], [-6.198, 10.803, 17.963], [-4.375, 6.233, 17.947], [2.691, 6.169, 17.958], [-7.764, 15.468, 17.958], [-8.311, 12.764, 18.118], [-6.422, 8.023, 18.114], [0.603, 8.156, 18.12], [2.472, 3.379, 18.104], [-6.018, 13.568, 17.076], [-4.279, 8.916, 16.992], [-2.63, 4.3, 17.077], [4.638, 4.256, 17.02], [-10.512, 11.948, 17.004], [-3.237, 11.915, 17.144], [-1.618, 7.332, 17.046], [0.112, 2.637, 17.156], [-4.015, 14.258, 15.684], [-2.307, 9.669, 15.665], [-0.653, 5.017, 15.678], [-11.225, 14.303, 15.671], [-5.228, 11.246, 15.703], [-3.563, 6.566, 15.655], [3.678, 6.596, 15.702], [-6.945, 15.828, 15.656], [-7.825, 11.593, 15.698], [-6.136, 6.965, 15.668], [1.083, 6.964, 15.71], [2.755, 2.324, 15.671], [-8.662, 13.891, 15.67], [-6.972, 9.264, 15.718], [0.254, 9.264, 15.676], [1.926, 4.628, 15.728], [-10.481, 11.928, 14.325], [-3.26, 11.934, 14.348], [-1.576, 7.302, 14.331], [0.102, 2.662, 14.35], [-5.996, 13.556, 14.34], [-4.318, 8.933, 14.329], [-2.627, 4.288, 14.342], [4.587, 4.291, 14.339], [-8.233, 12.732, 13.396], [-6.564, 8.12, 13.4], [0.674, 8.097, 13.4], [2.338, 3.487, 13.403], [-6.118, 10.889, 13.308], [-4.434, 6.256, 13.286], [2.786, 6.252, 13.312], [-7.801, 15.524, 13.285], [-8.674, 9.956, 13.299], [-1.455, 9.965, 13.289], [0.232, 5.323, 13.3], [-10.363, 14.597, 13.29], [-3.786, 10.433, 12.291], [-2.102, 5.792, 12.292], [-0.422, 1.162, 12.295], [-5.469, 15.059, 12.289], [-4.629, 12.743, 12.294], [-2.946, 8.111, 12.289], [-1.263, 3.473, 12.296], [-6.314, 17.379, 12.29], [-9.522, 12.279, 11.274], [-2.299, 12.279, 11.274], [-0.616, 7.644, 11.274], [1.067, 3.01, 11.274], [-6.957, 13.21, 11.274], [-5.274, 8.576, 11.274], [1.948, 8.576, 11.274], [3.631, 3.941, 11.274], [-7.398, 10.427, 11.167], [-0.175, 10.427, 11.167], [1.508, 5.793, 11.167], [-9.081, 15.062, 11.167], [-5.149, 11.244, 10.247], [-3.466, 6.61, 10.247], [3.756, 6.61, 10.247], [-6.832, 15.878, 10.247], [-4.107, 14.245, 10.247], [-2.424, 9.611, 10.247], [-0.741, 4.976, 10.247], [-11.329, 14.245, 10.247], [-10.387, 11.964, 8.897], [-3.165, 11.964, 8.897], [-1.482, 7.33, 8.897], [0.201, 2.696, 8.897], [-6.091, 13.525, 8.897], [-4.408, 8.89, 8.897], [-2.725, 4.256, 8.897], [4.497, 4.256, 8.897], [-8.663, 13.912, 8.89], [-6.98, 9.277, 8.89], [0.242, 9.277, 8.89], [1.925, 4.643, 8.89], [-7.815, 11.578, 8.89], [-0.593, 11.578, 8.89], [1.09, 6.943, 8.89], [-9.498, 16.212, 8.89], [-4.066, 14.26, 7.539], [-2.383, 9.626, 7.539], [-0.7, 4.992, 7.539], [-11.288, 14.26, 7.539], [-5.19, 11.229, 7.539], [-3.507, 6.595, 7.539], [3.715, 6.595, 7.539], [-6.873, 15.864, 7.539], [-7.398, 10.428, 6.473], [-0.175, 10.428, 6.473], [1.508, 5.794, 6.473], [-9.081, 15.062, 6.473], [-6.958, 13.209, 6.581], [-5.275, 8.574, 6.581], [1.947, 8.574, 6.581], [3.63, 3.94, 6.581], [-9.52, 12.281, 6.581], [-2.297, 12.281, 6.581], [-0.614, 7.646, 6.581], [1.069, 3.012, 6.581], [-4.628, 12.744, 5.501], [-2.945, 8.11, 5.501], [-1.262, 3.476, 5.501], [-6.311, 17.379, 5.501], [-3.785, 10.427, 5.5], [-2.102, 5.793, 5.5], [-0.42, 1.159, 5.5], [-5.468, 15.062, 5.5], [-5.142, 16.282, 19.983], [-2.392, 13.403, 20.606], [-0.12, 10.421, 20.75], [2.924, 8.098, 20.128], [-7.528, 18.659, 20.017], [-3.361, 19.548, 20.817], [-0.489, 17.287, 20.194], [1.574, 13.91, 19.948], [4.054, 11.448, 20.125], [-5.684, 22.348, 20.645], [-5.612, 18.993, 23.302], [-2.903, 16.338, 23.309], [-0.192, 13.754, 23.267], [1.887, 10.639, 23.293], [4.722, 8.233, 23.187], [-9.025, 17.528, 23.401], [-6.073, 14.94, 23.216], [-3.5, 12.087, 23.275], [-1.663, 9.0, 23.312], [1.246, 6.709, 23.235], [-5.76, 16.981, 26.111], [-3.305, 14.2, 26.111], [-0.851, 11.42, 26.111], [1.603, 8.639, 26.111], [-8.214, 19.762, 26.111], [-2.99, 19.298, 26.111], [-0.536, 16.518, 26.111], [1.918, 13.737, 26.111], [4.373, 10.956, 26.111], [-5.444, 22.079, 26.111], [-5.602, 19.53, 28.726], [-3.148, 16.749, 28.726], [-0.694, 13.969, 28.726], [1.761, 11.188, 28.726], [4.215, 8.408, 28.726], [-8.372, 17.213, 28.726], [-5.917, 14.432, 28.726], [-3.463, 11.652, 28.726], [-1.009, 8.871, 28.726], [1.445, 6.09, 28.726]]}, "structure_relaxed_by_DFT": {"cell_angstrom": [[5.54, 4.634, 0.0], [-12.271, 13.903, 0.0], [0.0, 0.0, 34.226]], "elements": ["W", "W", "W", "W", "W", "W", "W", "W", "Si", "Si", "Si", "Si", "W", "W", "W", "W", "W", "W", "W", "W", "Si", "Si", "Si", "Si", "Si", "Si", "Si", "Si", "W", "W", "W", "W", "W", "W", "W", "W", "W", "W", "W", "W", "W", "W", "W", "W", "Si", "Si", "Si", "Si", "W", "W", "W", "W", "W", "W", "W", "W", "Si", "Si", "Si", "Si", "Si", "Si", "Si", "Si", "W", "W", "W", "W", "W", "W", "W", "W", "Si", "Si", "Si", "Si", "W", "W", "W", "W", "W", "W", "W", "W", "Si", "Si", "Si", "Si", "Si", "Si", "Si", "Si", "W", "W", "W", "W", "W", "W", "W", "W", "W", "W", "W", "W", "W", "W", "W", "W", "Si", "Si", "Si", "Si", "W", "W", "W", "W", "W", "W", "W", "W", "Si", "Si", "Si", "Si", "Si", "Si", "Si", "Si", "La", "La", "La", "La", "La", "La", "La", "La", "La", "La", "La", "La", "La", "La", "La", "La", "La", "La", "La", "La", "La", "La", "La", "La", "La", "La", "La", "La", "La", "La", "La", "La", "La", "La", "La", "La", "La", "La", "La", "La"], "positions_angstrom": [[-8.715, 9.961, 17.92], [-1.462, 9.959, 17.905], [0.267, 5.334, 17.95], [-10.379, 14.604, 17.93], [-6.141, 10.829, 17.889], [-4.435, 6.246, 17.922], [2.76, 6.252, 17.921], [-7.827, 15.501, 17.924], [-8.285, 12.731, 18.11], [-6.52, 8.057, 18.085], [0.61, 8.149, 18.063], [2.419, 3.437, 17.979], [-5.978, 13.627, 17.052], [-4.235, 8.874, 17.003], [-2.596, 4.346, 17.07], [4.69, 4.255, 17.016], [-10.537, 11.938, 16.962], [-3.381, 11.875, 17.204], [-1.635, 7.29, 16.991], [0.009, 2.624, 17.167], [-3.983, 14.246, 15.64], [-2.326, 9.693, 15.626], [-0.62, 4.995, 15.653], [-11.224, 14.327, 15.627], [-5.24, 11.223, 15.64], [-3.596, 6.544, 15.624], [3.658, 6.57, 15.64], [-6.969, 15.821, 15.628], [-7.815, 11.598, 15.666], [-6.156, 6.96, 15.66], [1.093, 6.967, 15.68], [2.751, 2.322, 15.635], [-8.67, 13.878, 15.675], [-6.97, 9.254, 15.675], [0.24, 9.251, 15.654], [1.926, 4.622, 15.67], [-10.481, 11.925, 14.327], [-3.256, 11.929, 14.344], [-1.571, 7.292, 14.338], [0.104, 2.661, 14.347], [-5.999, 13.564, 14.345], [-4.319, 8.921, 14.33], [-2.627, 4.296, 14.343], [4.586, 4.286, 14.332], [-8.238, 12.751, 13.385], [-6.563, 8.115, 13.383], [0.673, 8.104, 13.384], [2.339, 3.486, 13.377], [-6.114, 10.891, 13.29], [-4.435, 6.259, 13.276], [2.79, 6.259, 13.285], [-7.799, 15.523, 13.278], [-8.681, 9.966, 13.282], [-1.46, 9.96, 13.275], [0.225, 5.331, 13.288], [-10.364, 14.588, 13.272], [-3.788, 10.43, 12.286], [-2.103, 5.79, 12.285], [-0.421, 1.162, 12.287], [-5.468, 15.058, 12.281], [-4.628, 12.743, 12.29], [-2.944, 8.11, 12.285], [-1.261, 3.476, 12.29], [-6.314, 17.378, 12.282], [-9.522, 12.279, 11.274], [-2.299, 12.279, 11.274], [-0.616, 7.644, 11.274], [1.067, 3.01, 11.274], [-6.957, 13.21, 11.274], [-5.274, 8.576, 11.274], [1.948, 8.576, 11.274], [3.631, 3.941, 11.274], [-7.398, 10.427, 11.167], [-0.175, 10.427, 11.167], [1.508, 5.793, 11.167], [-9.081, 15.062, 11.167], [-5.149, 11.244, 10.247], [-3.466, 6.61, 10.247], [3.756, 6.61, 10.247], [-6.832, 15.878, 10.247], [-4.107, 14.245, 10.247], [-2.424, 9.611, 10.247], [-0.741, 4.976, 10.247], [-11.329, 14.245, 10.247], [-10.387, 11.964, 8.897], [-3.165, 11.964, 8.897], [-1.482, 7.33, 8.897], [0.201, 2.696, 8.897], [-6.091, 13.525, 8.897], [-4.408, 8.89, 8.897], [-2.725, 4.256, 8.897], [4.497, 4.256, 8.897], [-8.663, 13.912, 8.89], [-6.98, 9.277, 8.89], [0.242, 9.277, 8.89], [1.925, 4.643, 8.89], [-7.815, 11.578, 8.89], [-0.593, 11.578, 8.89], [1.09, 6.943, 8.89], [-9.498, 16.212, 8.89], [-4.066, 14.26, 7.539], [-2.383, 9.626, 7.539], [-0.7, 4.992, 7.539], [-11.288, 14.26, 7.539], [-5.19, 11.229, 7.539], [-3.507, 6.595, 7.539], [3.715, 6.595, 7.539], [-6.873, 15.864, 7.539], [-7.398, 10.428, 6.473], [-0.175, 10.428, 6.473], [1.508, 5.794, 6.473], [-9.081, 15.062, 6.473], [-6.958, 13.209, 6.581], [-5.275, 8.574, 6.581], [1.947, 8.574, 6.581], [3.63, 3.94, 6.581], [-9.52, 12.281, 6.581], [-2.297, 12.281, 6.581], [-0.614, 7.646, 6.581], [1.069, 3.012, 6.581], [-4.628, 12.744, 5.501], [-2.945, 8.11, 5.501], [-1.262, 3.476, 5.501], [-6.311, 17.379, 5.501], [-3.785, 10.427, 5.5], [-2.102, 5.793, 5.5], [-0.42, 1.159, 5.5], [-5.468, 15.062, 5.5], [-5.214, 16.412, 19.963], [-2.372, 13.841, 20.615], [-0.353, 10.574, 20.714], [2.751, 8.41, 20.17], [-7.818, 18.677, 20.051], [-3.252, 19.44, 20.745], [-0.296, 17.419, 20.113], [1.43, 14.094, 19.978], [3.95, 11.622, 20.008], [-5.952, 21.841, 20.378], [-5.602, 19.573, 23.442], [-3.067, 16.758, 23.338], [-0.545, 14.043, 23.401], [1.841, 11.247, 23.357], [4.142, 8.408, 23.428], [-8.31, 17.26, 23.347], [-5.85, 14.426, 23.38], [-3.304, 11.737, 23.386], [-0.905, 8.855, 23.503], [1.378, 6.041, 22.862], [-5.709, 16.99, 25.826], [-3.254, 14.21, 25.826], [-0.8, 11.429, 25.826], [1.654, 8.649, 25.826], [-8.163, 19.771, 25.826], [-2.939, 19.308, 25.826], [-0.485, 16.527, 25.826], [1.97, 13.746, 25.826], [4.424, 10.966, 25.826], [-5.393, 22.088, 25.826], [-5.551, 19.539, 28.441], [-3.097, 16.759, 28.441], [-0.642, 13.978, 28.441], [1.812, 11.198, 28.441], [4.266, 8.417, 28.441], [-8.321, 17.222, 28.441], [-5.866, 14.442, 28.441], [-3.412, 11.661, 28.441], [-0.958, 8.88, 28.441], [1.496, 6.1, 28.441]]}, "work_of_adhesion_is_capped": "The calculated work to part is larger than the metal's own work of cohesion, so the work of adhesion is the latter. The work to part is the interface's, and a margin of under about 0.1 J/m² doesn't settle which would break first.", "notes_on_the_results": {"warnings": ["The first layer's atoms have moved sideways against one another by 0.8 Å in rms, so that layer has turned or rearranged under the rest of the film, and the results are for that structure. In PET-MAD this placing takes 2.52 J/m² to part, against a median of 2.50 for all 16.", "By PET-MAD's energies of known phases, these two would react, by 0.32 eV an atom. This is their contact before any new phase has grown."]}, "run_times": ["search of a film's placings with PET-MAD (168 atoms): 198 s on 16 vCPUs (AMD EPYC).", "r²SCAN+rVV10 relaxation of a slab (168 atoms): 1,475 s on 60 vCPUs (AMD EPYC).", "r²SCAN+rVV10 relaxation of a slab, 4 runs (40 to 128 atoms): 175 to 2,087 s each on 16 vCPUs (AMD EPYC, Intel Xeon)."]}